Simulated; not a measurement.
{"formula": "MgZr4O9", "space_group": "C2/m", "property": "electric field gradients and quadrupole couplings", "method": {"name": "r²SCAN", "program": "dft", "known_error": "In our tests on 74 crystals, 83 quadrupole couplings of various elements lay typically 10% from the measured ones, and within 25% four times in five, though small ones can be far off."}, "notes": ["The gradients are for atoms at rest. Vzz is the tensor's principal value of largest size. A coupling is the size of eQVzz/h, for the isotope's tabulated quadrupole moment Q (Stone, IAEA, INDC(NDS)-0833, 2021). A site's number counts its element's sites in the structure's order.", "The remaining notes are on the crystal's structure and ground state.", "The gap in r²SCAN is typically 20 to 30% too narrow, by our tests."], "caution": "Some of these results are doubtful; see the notes after them.", "structure": {"cell": {"a": 32.286, "b": 3.423, "c": 5.978, "beta": 91.38}, "sites": [["Mg", "2a", 0, 0, 0], ["Mg", "2d", 0, 0.5, 0.5], ["Zr", "4i", 0.0793, 0, 0.679], ["Zr", "4i", 0.1874, 0, 0.3978], ["Zr", "4i", 0.2937, 0, 0.1156], ["Zr", "4i", 0.4003, 0, 0.8212], ["O", "4i", 0.0169, 0, 0.7016], ["O", "4i", 0.0653, 0, 0.0602], ["O", "4i", 0.1226, 0, 0.3966], ["O", "4i", 0.179, 0, 0.7609], ["O", "4i", 0.2289, 0, 0.1201], ["O", "4i", 0.2857, 0, 0.4776], ["O", "4i", 0.3349, 0, 0.8364], ["O", "4i", 0.3946, 0, 0.1773], ["O", "4i", 0.4391, 0, 0.5491]], "relaxed_in": "r²SCAN", "starting_structure": "a calculated one from the Alexandria database"}, "values": {"sites": {"Mg1": {"Vzz_1e21_V_per_m2": -6.78, "asymmetry": 0.9, "Vzz_axis": "towards a neighbouring O", "isotope": "25Mg", "quadrupole_coupling_size_MHz": 32.6, "highest_NQR_line_MHz": 8.78}, "Mg2": {"Vzz_1e21_V_per_m2": 2.3, "asymmetry": 0.99, "isotope": "25Mg", "quadrupole_coupling_size_MHz": 11.0, "highest_NQR_line_MHz": 2.93}, "Zr1": {"Vzz_1e21_V_per_m2": 5.19, "asymmetry": 0.78, "isotope": "91Zr", "quadrupole_coupling_size_MHz": 22.1, "highest_NQR_line_MHz": 6.06}, "Zr2": {"Vzz_1e21_V_per_m2": -3.32, "asymmetry": 0.81, "isotope": "91Zr", "quadrupole_coupling_size_MHz": 14.1, "highest_NQR_line_MHz": 3.86}, "Zr3": {"Vzz_1e21_V_per_m2": 3.12, "asymmetry": 0.59, "isotope": "91Zr", "quadrupole_coupling_size_MHz": 13.3, "highest_NQR_line_MHz": 3.76}, "Zr4": {"Vzz_1e21_V_per_m2": -8.02, "asymmetry": 0.42, "isotope": "91Zr", "quadrupole_coupling_size_MHz": 34.1, "highest_NQR_line_MHz": 9.91}, "O1": {"Vzz_1e21_V_per_m2": -3.57, "asymmetry": 0.73, "isotope": "17O", "quadrupole_coupling_size_MHz": 2.21, "highest_NQR_line_MHz": 0.611}, "O2": {"Vzz_1e21_V_per_m2": -2.17, "asymmetry": 0.34, "isotope": "17O", "quadrupole_coupling_size_MHz": 1.35, "highest_NQR_line_MHz": 0.395}, "O3": {"Vzz_1e21_V_per_m2": 0.22, "asymmetry": 0.86, "isotope": "17O", "quadrupole_coupling_size_MHz": 0.135, "highest_NQR_line_MHz": 0.037}, "O4": {"Vzz_1e21_V_per_m2": 0.47, "asymmetry": 0.61, "isotope": "17O", "quadrupole_coupling_size_MHz": 0.288, "highest_NQR_line_MHz": 0.081}, "O5": {"Vzz_1e21_V_per_m2": -0.77, "asymmetry": 0.04, "isotope": "17O", "quadrupole_coupling_size_MHz": 0.478, "highest_NQR_line_MHz": 0.143}, "O6": {"Vzz_1e21_V_per_m2": -0.41, "asymmetry": 0.52, "isotope": "17O", "quadrupole_coupling_size_MHz": 0.252, "highest_NQR_line_MHz": 0.072}, "O7": {"Vzz_1e21_V_per_m2": -1.07, "asymmetry": 0.23, "isotope": "17O", "quadrupole_coupling_size_MHz": 0.664, "highest_NQR_line_MHz": 0.197}, "O8": {"Vzz_1e21_V_per_m2": -0.27, "asymmetry": 0.19, "isotope": "17O", "quadrupole_coupling_size_MHz": 0.168, "highest_NQR_line_MHz": 0.05}, "O9": {"Vzz_1e21_V_per_m2": -1.71, "asymmetry": 0.15, "isotope": "17O", "quadrupole_coupling_size_MHz": 1.06, "highest_NQR_line_MHz": 0.316}}}, "ground_state": {"method": "r²SCAN", "program": "dft", "energy_above_hull_meV_per_atom": 64, "magnetic_order": "none"}, "notes_on_the_results": {"notes": ["Where the asymmetry is near 1, Vzz's sign and axis say little."]}, "run_times": {"this_property": ["r²SCAN single point with electric field gradients (28 atoms, 144 k-points): 11 s on 16 vCPUs (AMD EPYC)."]}}